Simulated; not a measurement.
{"formula": "Fe5Ni6Ga", "space_group": "Immm", "property": "relaxed structure and formation energy", "method": {"name": "r²SCAN", "program": "dft", "known_error": "On magnetic metals in our tests, it missed measured formation enthalpies by 0.08 eV per atom and volumes by 2% on average. Its competing phases and elements may have used any of our builds. Put on one zero, their energies agreed within 0.13 meV per atom in nine of ten, but about one magnetic run in fifty ended in another state."}, "notes": ["A learned potential took the relaxation's first steps, and DFT finished it. No distortion of lower symmetry was looked for, except any that an order of spins or orbitals brings, so the crystal may be unstable against one.", "The hull is built from a list of measured and predicted phases of these elements, in the same method. Most of those were relaxed by a learned potential and then loosely by DFT, which in a few left the potential's cell as it was.", "In our tests the cohesive energies of 22 transition metals missed by 0.4 eV per atom on average, and a compound carries its elements' errors in proportion.", "The states at the Fermi level are averaged over about 0.1 eV.", "A label such as Fe1 counts that element's sites, in the structure's order.", "The formation energy is relative to ferromagnetic bcc Fe, ferromagnetic fcc Ni and α-Ga.", "Our list of phases has no other structure of this formula, so none was compared.", "r²SCAN puts the magnetic metals Cr, Fe and Co too low in energy beside many of their compounds, so one that has been made can seem unstable, most of all where that element is among its competing phases. In our tests, the formation energies of CoSb, Co₂P, Zr₂Co, HfCo₂, FeGe, FeSi and Cr₃Si lay about 0.1 to 0.2 eV per atom above measured ones, but those of Pt's alloys with Cr or Fe (CrPt₃, FePt, FePt₃ and Fe₃Pt) lay about as far below.", "r²SCAN can give a metal moments that are too large, or that the real one lacks, and can choose the wrong order."], "structure": {"cell": {"a": 3.604, "b": 6.95, "c": 10.857}, "sites": [["Fe", "2a", 0, 0, 0], ["Fe", "4i", 0, 0, 0.3242], ["Fe", "4j", 0.5, 0, 0.1604], ["Ni", "4h", 0, 0.2423, 0.5], ["Ni", "8l", 0, 0.2534, 0.1679], ["Ga", "2d", 0.5, 0, 0.5]], "relaxed_in": "r²SCAN", "before_relaxation": {"source": "a calculated one from the Alexandria database", "space_group": "Immm", "cell": {"a": 3.583, "b": 7.134, "c": 10.759}, "sites": [["Fe", "2a", 0, 0, 0], ["Fe", "4i", 0, 0, 0.326], ["Fe", "4j", 0.5, 0, 0.1655], ["Ni", "4h", 0, 0.2504, 0.5], ["Ni", "8l", 0, 0.2499, 0.1681], ["Ga", "2d", 0.5, 0, 0.5]]}}, "values": {"formation_energy_eV_per_atom": -0.141, "energy_above_hull_meV_per_atom": 16, "cohesive_energy_eV_per_atom": 4.65, "band_gap_eV": 0.0, "states_at_fermi_level_per_eV_per_atom": 0.56, "unenhanced_sommerfeld_coefficient_mJ_per_K2_per_mol_of_atoms": 1.31, "density_g_per_cm3": 8.56, "volume_Å3_per_atom": 11.33, "magnetic_order": "ferromagnetic", "kind_of_order_is_decided_in_this_method": true, "net_moment_μB_per_formula_unit": 18.21, "dimensions_of_bonding": 3, "is_polar": false, "nearest_neighbours_Å": {"Fe–Ni": 2.45, "Ni–Ga": 2.47, "Fe–Fe": 2.51}, "neighbours": {"Fe1": "4 Fe at 2.51 Å and 8 Ni at 2.54 Å [cuboctahedron]", "Fe2": "8 Ni (2 at 2.45, 4 at 2.49 and 2 at 2.55 Å), 2 Fe at 2.53 Å and 2 Ga at 2.63 Å [cuboctahedron]", "Fe3": "8 Ni (2 at 2.50, 4 at 2.52 and 2 at 2.53 Å) and 4 Fe (2 at 2.51 and 2 at 2.53 Å) [cuboctahedron]", "Ni1": "2 Ga at 2.47 Å, 6 Fe (2 at 2.50, 2 at 2.54 and 2 at 2.55 Å) and 4 Ni at 2.56 Å [cuboctahedron]", "Ni2": "7 Fe at 2.45 to 2.54 Å, 1 Ga at 2.50 Å and 4 Ni (2 at 2.53 and 2 at 2.56 Å) [cuboctahedron]", "Ga": "8 Ni (4 at 2.47 and 4 at 2.50 Å) and 4 Fe at 2.63 Å [cuboctahedron]"}, "shortest_distances_of_other_pairs_Å": {"Ga–Ga": 3.6}, "lowest_mixture_of_other_formulas": [{"formula": "FeNi", "space_group": "P4/mmm", "share_of_atoms": 0.749, "formation_energy_eV_per_atom": -0.105, "structure_is_from": "the Materials Project"}, {"formula": "Ni13Ga9", "space_group": "C2/m", "share_of_atoms": 0.204, "formation_energy_eV_per_atom": -0.376, "structure_is_from": "the Materials Project"}, {"formula": "Fe8Ni", "space_group": "I4/mmm", "share_of_atoms": 0.048, "formation_energy_eV_per_atom": -0.044, "structure_is_from": "Alexandria"}], "energy_above_that_mixture_meV_per_atom": 16}, "notes_on_the_results": {"notes": ["The relaxed crystal is itself among the listed phases, one from Alexandria."]}, "run_times": {"relaxation_and_ground_state": ["The learned potential PET-OMat, first guess at the structure, which DFT may not use (12 atoms): 8 s on 4 vCPUs (Intel Xeon).", "r²SCAN single point, 2 runs (12 atoms): 15 s (80 k-points, spin-polarised) and 15 s (324 k-points, light settings) on 4 vCPUs (AMD EPYC).", "r²SCAN single point, 27 runs (spin-polarised): from 7 s (12 atoms, 324 k-points, light settings) to 91 s (48 atoms, 120 k-points, light settings) on 16 vCPUs (AMD EPYC), summing to 12 min.", "r²SCAN relaxation, 3 runs (spin-polarised): from 20 s (12 atoms, 288 k-points, 6 steps) to 88 s (24 atoms, 392 k-points, 5 steps) on 16 vCPUs (AMD EPYC), summing to 2.4 min.", "r²SCAN single point, 2 runs (spin-polarised, light settings): 24 s (12 atoms, 324 k-points) and 94 s (24 atoms, 162 k-points) on 16 vCPUs (AMD EPYC).", "r²SCAN relaxation (24 atoms, 150 k-points, spin-polarised, 8 steps): 8.5 min on 16 vCPUs (AMD EPYC).", "r²SCAN single point with band energies (12 atoms, 675 k-points, bands at 263 k-points, spin-polarised): 24 s on 16 vCPUs (AMD EPYC).", "Together these used 6.7 vCPU-hours."]}}